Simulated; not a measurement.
{"formula": "Zr2Ga3", "space_group": "Fdd2", "property": "dilute substitutional solute", "of": {"solute": "Fe"}, "method": {"name": "r²SCAN supercell, relaxed in a fixed cell and corrected for its strain", "program": "dft", "known_error": "In pure non-magnetic metals, plain r²SCAN missed 22 measured heats of solution by 0.13 eV on average and up to 0.5, 32 changes of volume by 0.6 Å³ and up to 3.8, with transition metals' the worst, and 18 bindings with a vacancy by 0.07 eV and up to 0.2, and all three heats at saturation were 0.3 to 0.7 eV too high; no compound was checked."}, "notes": ["One atom of Fe took the place of one of Ga or Zr in a supercell of 60 atoms that repeats every 9.5 Å, and the atoms were relaxed in the fixed cell. Each of three unlike sites was calculated.", "An element's sites are numbered in the order in which the structure lists them."], "values": {"replaces": "Ga", "site": ["Ga", "8a", 0, 0, 0.1412], "heat_of_solution_from_its_element_eV": 0.56, "chemical_potential_of_the_replaced_atom_for_that_heat_from_its_element_eV": -0.53, "heat_of_solution_at_saturation_eV": 0.56, "change_of_volume_Å3_per_solute_atom": -1.7, "solute_moment_μB": 2.8}, "structure": {"cell": {"a": 9.459, "b": 13.804, "c": 5.497}, "sites": [["Zr", "16b", 0.0714, 0.198, 0], ["Ga", "8a", 0, 0, 0.1412], ["Ga", "16b", 0.0703, 0.1169, 0.5093]], "relaxed_in": "r²SCAN", "starting_structure": "a calculated one from the Materials Project"}, "ground_state": {"method": "r²SCAN", "program": "dft", "energy_above_hull_meV_per_atom": 0, "magnetic_order": "none"}, "notes_on_the_results": {"notes": ["Its heat of solution on Ga1 is 0.56 eV, counted from ferromagnetic bcc Fe (space group Im-3m). That is for the growth of the host that favours the solute most, with a chemical potential, counted from the element at 0 K, of −0.53 eV for Ga, in equilibrium with solid ZrGa from the Materials Project. The heat would be 0.99 eV on Ga2 and 1.54 eV on Zr, in the growth that favours each. So those differences needn't be site preferences. The Fe prefers the site of Ga1 to that of Zr by 1.07 eV where the host is grown poorest in Ga, and the site of Ga1 to that of Zr by 0.92 eV where it is poorest in Zr. None of the compounds of Fe that were calculated would form first in that growth, so the heat at saturation is the same. The higher the heat at saturation, the less dissolves. r²SCAN puts the magnetic metal Fe too low in energy beside many of its compounds, so a heat that is counted from it may be some tenths of an eV too high, above all where the solute loses its moment.", "With the Fe on Ga1, relaxing moves the nearest atoms: 4 Ga by 0.03 Å inwards on average; 4 Zr by 0.07 Å inwards on average. The Fe ends 0.23 Å off the site, and as nearest neighbours has 4 Ga at 2.49 Å and 4 Zr at 2.91 to 2.95 Å. By the cell's stress and the host's bulk modulus, each atom of Fe would shrink the crystal by 1.7 Å³, or 10% of a mean atom's volume. The Fe has a moment of 2.80 μB. A real solute's may fluctuate or be screened, which this calculation can't show, and its size and heat depend on it. The cell has a net moment of 2.74 μB, along the solute's.", "On Ga2 the Fe would change the volume by −1.4 Å³, has a moment of 2.74 μB, and has 4 Ga at 2.58 to 2.72 Å and 6 Zr at 2.76 to 3.06 Å. On Zr it would change the volume by −7.3 Å³, has a moment of 3.06 μB, and has 9 Ga at 2.75 to 3.23 Å and 4 Zr at 3.28 to 3.38 Å.", "No site between the atoms was calculated. Each cell was relaxed again after the Fe had been pushed 0.3 Å off its place, so that no symmetry could hold it. That gained no more than 0.02 eV. A lower form may still have been missed. Zero-point motion and the entropy of vibrations are left out."]}, "run_times": {"this_property": ["Choice of a supercell: 3 s on 16 vCPUs (AMD EPYC).", "r²SCAN single point, 9 runs: from 13 s (10 atoms, 864 k-points) to 13 min (60 atoms, 144 k-points, spin-polarised) on 16 vCPUs, summing to 40 min.", "r²SCAN relaxation in a fixed cell, 12 runs (60 atoms, 3×3×3 k-mesh): from 50 s (4 steps) to 4.8 min (spin-polarised, 6 steps) on 16 vCPUs (AMD EPYC), summing to 33 min.", "Together these used 19 vCPU-hours.", "Its runs, timed or not, include those on the perfect crystal, but not any shared ones behind its elements' energies and its competing phases."]}}